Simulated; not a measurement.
{"formula": "WSe2", "space_group": "P6_3/mmc", "property": "point defect", "of": {"defect": "Ge on W's site"}, "method": {"name": "DD-RSH-CAM supercell at one k-point, with the atoms relaxed from where r²SCAN+rVV10 left them after a search in PBEsol, and corrected for its size", "program": "VASP 6.6.1, with our DFT code for the band gap and the permittivities, and pydefect 0.10.1 for the correction", "known_error": "This sort of defect wasn't checked systematically, but donors' levels deeper than 0.1 eV were 0.4 eV from measured ones on average, and anion vacancies' 0.2 eV; those tests had no relaxation in the hybrid. This method failed a later check on impurities of many sorts, though it would have passed without the cases in Ge. It missed 6 of 24 measured levels, and we allowed at most a fifth. With each missed one put at a band edge, it was off by 19% of the gap on average, and a guess of mid-gap by 28%. That leaves out 82 more, which it hadn't settled or hadn't been run for. Of the 17 in hosts other than Ge it missed 3, and was off by 14%, against that guess's 25%."}, "notes": ["Charges from +2 to −4 were calculated, in a supercell of 54 atoms whose images lie 9.9 Å apart. There, at one mean-value k-point, away from Γ, VASP relaxed 34 defect structures with PBEsol, and then, with r²SCAN+rVV10, the best at each charge that the defect held. A relaxation stops, often at its first step in the second functional, once it is predicted to gain under 4 meV more in the first or 8 meV in the second, and that gain is counted. One that runs out of steps may have up to 50 meV left. The size correction (after Kumagai and Oba) uses a static permittivity of 6.4 to 14.6 by axis.", "An electron that might trap itself beside it wasn't sought. Only the nearest neighbours are listed, so longer bonds may be left out.", "The remaining notes are on the crystal's structure and ground state.", "The gap in r²SCAN+rVV10 is typically 20 to 30% too narrow, by our tests."], "values": {"stable_charges": null, "transition_levels": null}, "structure": {"cell": {"a": 3.3, "c": 13.149}, "sites": [["W", "2c", "1/3", "2/3", 0.25], ["Se", "4f", "1/3", "2/3", 0.6233]], "relaxed_in": "r²SCAN+rVV10", "starting_structure": "a measured one from the Crystallography Open Database"}, "ground_state": {"method": "r²SCAN+rVV10", "program": "our DFT code", "energy_above_hull_meV_per_atom": 0, "magnetic_order": "none"}, "notes_on_the_results": {"notes": ["The defect's levels aren't settled, since not every starting structure settled in the search for a distortion that traps a hole there. What follows is what came out all the same, and none of it is settled.", "VASP then relaxed the perfect cell and six of the defect's structures in DD-RSH-CAM, on the same lattice but without dispersion forces. The perfect cell's atoms moved by up to 0.02 Å, which gained 0.21 eV, and the defect's structures were given the same moves beforehand. The valence-band top is the perfect cell's highest level, moved by r²SCAN's step from its k-point to the true top. The gap of 1.52 eV is DD-RSH-CAM's by our DFT code on r²SCAN's structure, plus the 0.02 eV by which relaxing widened it at the cell's k-point. These values leave out spin–orbit coupling, which narrows the ground state's gap by 0.08 eV. DD-RSH-CAM's share of exact exchange falls from 100% at short range to 8% at long range, which is the inverse of the crystal's electronic permittivity, and is half way between at 0.4 Å. Where a band edge is made of d levels whose shell isn't full, DD-RSH-CAM's gap can be far too wide: by 1 to 3 eV in the monoxides from MnO to NiO (Liu et al., 2020, J. Phys.: Condens. Matter 32, 015502). In our tests it is 0.7 eV too wide in TiO₂, whose shell is empty, and in LiCoO₂, whose cobalt has no moment, it is 6.5 eV where HSE06 gives 4.2.", "As the Fermi level rises through the gap, the defect's charge goes from +1 to 0, then −1, then −2, then −3. (+1/0) lies 0.03 eV above the valence-band top and 1.49 eV below the conduction-band bottom. (0/−1) lies 0.69 eV above the valence-band top and 0.83 eV below the conduction-band bottom. (−1/−2) lies 1.29 eV above the valence-band top and 0.22 eV below the conduction-band bottom. (−2/−3) lies 1.33 eV above the valence-band top and 0.18 eV below the conduction-band bottom.", "Counting from the valence-band top, the study from r²SCAN+rVV10's energies, in HSE06's gap of 1.5 eV, has (0/−1) at 0.68 eV; (−1/−2) at 1.25 eV. That puts (0/−1) 0.82 eV and (−1/−2) 0.25 eV below HSE06's conduction-band bottom.", "At a charge of 0, it has 5 Se at 2.43 to 2.59 Å and 2 W at 2.88 Å, where W had 6 Se at 2.51 Å (of which 1 Se is now 3.39 Å away), and lies 0.6 Å off the site. At a charge of −1, with one unpaired electron and 63% of the atoms' spin on two W, it has 5 Se at 2.44 to 2.57 Å and 2 W at 2.88 Å, where W had 6 Se at 2.51 Å (of which 1 Se is now 3.34 Å away), and lies 0.6 Å off the site. At a charge of +1, with one unpaired electron and 68% of the atoms' spin on three W, it has 6 Se at 2.53 to 2.58 Å, where W had 6 Se at 2.51 Å. At a charge of −2, it has 6 Se at 2.50 to 2.56 Å, where W had 6 Se at 2.51 Å. At a charge of −3, with one unpaired electron and 63% of the atoms' spin on two W, it has 6 Se at 2.50 Å, where W had 6 Se at 2.51 Å.", "The defect's own relaxation in DD-RSH-CAM gained 0.00 eV at +2, 0.01 eV at +1, 0.01 eV at 0, 0.01 eV at −1, 0.02 eV at −2 and 0.16 eV at −3.", "At a charge of 0 the defect can capture an electron from the conduction-band bottom, which frees 0.83 eV. Its luminescence isn't settled, since its levels aren't, so these numbers are only for information. The atoms then move, by 1.7 amu^½ Å in mass-weighted distance, and give 0.09 eV to phonons, so the emission peaks at 0.74 eV. By the forces that set off that motion, the phonons' mean energy is 20 meV, and so the Huang–Rhys factor is 4.4. That makes the band 0.10 eV wide at half its height in the cold, and 0.16 eV at 300 K. The two states' parabolas cross 1.6 eV up, which is the classical barrier to capture without light. Any error in DD-RSH-CAM's gap passes into these energies.", "That near the conduction-band bottom, and at so high a charge, (−1/−2) and (−2/−3) may not lie in the gap at all, given the error of the correction for the cell's size. Not every starting structure settled in the search for a distortion that traps a hole at a charge of 0, so a lower state at a charge of +1 may have been missed.", "No functional gave this defect settled charges or levels, so there are none to compare.", "Across a series of dopants on W's site in this crystal, r²SCAN+rVV10, HSE06 and DD-RSH-CAM mostly agree on the trend of the levels that all three give as values. Among 15 dopants, 109 pairs of those levels have the same charges and lie at least 5% of the gap apart in some functional, and all three put 108 of these pairs in the same order. That leaves out any level that one of them doesn't settle, on which they may agree less. On whether a dopant can turn positive, negative, both or neither anywhere in the gap, they agree for 13 of the 15 whose stable charges all three give."]}, "run_times": {"this_property": ["Our DFT code, r²SCAN DFPT permittivity and Born charges with their ground state (6 atoms, 128 k-points, further k-points of its own for the field's response): 41 s on 4 vCPUs (Intel Xeon).", "Our DFT code, RPA@r²SCAN dielectric matrix at one q-point with its ground state (6 atoms, 9 k-points, 1,113 empty bands, 150 eV screening cutoff): 21 s on 16 vCPUs (Intel Xeon).", "Our DFT code, DD-RSH-CAM single point (6 atoms, 128 k-points): 33 s on 16 vCPUs (Intel Xeon).", "Our DFT code, DD-RSH-CAM's screened stand-in single point with band energies (6 atoms, 128 k-points, bands at 3 k-points): 23 s on 16 vCPUs (AMD EPYC).", "Our DFT code, r²SCAN single point, 2 runs (6 atoms): 4 s (363 k-points) and 6 s (98 k-points) on 4 vCPUs.", "Our DFT code, r²SCAN single point with band energies, 3 runs (6 atoms): from 4 s (98 k-points, bands at 27 k-points) to 15 s (243 k-points, bands at 4 k-points) on 4 vCPUs, summing to 28 s.", "Our DFT code, HSE06 single point with band energies (6 atoms, 128 k-points, bands at 3 k-points): 21 s on 16 vCPUs (AMD EPYC).", "Our DFT code, r²SCAN DFPT Γ-point phonons, permittivity and Born charges with their ground state (6 atoms, 128 k-points, further k-points of its own for the field's response): 44 s on 4 vCPUs (AMD EPYC 9R45).", "pydefect, finite-size charge corrections, 53 runs: 1 to 4 s each on 4 vCPUs, summing to 2.4 min.", "Its runs, timed or not, include those on the perfect crystal, and the semilocal search for the defect's structures."]}}